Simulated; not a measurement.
{"formula": "CaNi2Ge", "space_group": "P6_3/mmc", "property": "optical response and colour of a metal", "method": {"name": "r²SCAN", "program": "dft", "known_error": "In our tests on 21 metals, its reflectance near 633 nm missed the measured one by 4 percentage points in the median, but by 19 to 28 in copper, TiN and AuAl₂, and in an earlier test by 38 in VN."}, "notes": ["The spectrum is that of independent particles, without local fields or spin–orbit coupling. The free electrons' damping isn't calculated, but taken as 0.1 eV. The transitions between bands are smeared by 0.1 eV, and their lifetimes, which would smooth peaks and dips, are left out.", "A reflectance is a flat surface's at normal incidence, and the colour is that of its mirror reflection in daylight. They and ε are means over polarisations. The film is free-standing and has that mean ε, and the sunlight is AM1.5G. The sphere is far smaller than the wavelength, and a value for a range is a mean over photon energy. The dip is the lowest clear local minimum from 390 to 750 nm, and its place is only rough.", "The lowest plasmon is taken as the first energy at which ε₁ rises through zero with an ε₂ under 2, or under 5 if that zero is sharp. The strongest peak of energy loss can lie far higher. Over 8 eV ε₁ often grazes zero, so the plasmon can be many eV wide, and another zero could have counted. Its energy hasn't been tested against measurement."], "structure": {"cell": {"a": 4.055, "c": 9.782}, "sites": [["Ca", "2c", "1/3", "2/3", 0.25], ["Ni", "4f", "1/3", "2/3", 0.5377], ["Ge", "2a", 0, 0, 0]], "relaxed_in": "r²SCAN", "starting_structure": "a calculated one from the Open Quantum Materials Database"}, "values": {"unscreened_plasma_energy_of_free_electrons_eV": 5.42, "least_unscreened_plasma_energy_over_polarisations_eV": 2.63, "polarisation_of_plasmon_and_onset": "across c", "lowest_plasmon_eV": 13.22, "interband_onset_eV": null, "reflectance_percent": {"450 nm": 50, "550 nm": 42, "633 nm": 51, "650 nm": 52}, "permittivity_at_633_nm": {"ε1": -2.4, "ε2": 9.8}, "dip_in_reflectance": {"wavelength_nm": 530, "reflectance_percent": 42}, "interband_ε2": {"0.5 eV": 15, "0.75 eV": 7.0, "1 eV": 6.0, "1.25 eV": 8.8, "1.5 eV": 16, "2 eV": 9.2, "3 eV": 6.2, "5 eV": 5.0}, "plasmonic_quality_−ε1/ε2_at_633_nm": 0.25, "colour_CIELAB": {"L*": 72, "a*": 7, "b*": -5, "C*": 9}, "sunlight_absorbed_by_an_opaque_piece_percent": 42, "daylight_through_a_10_nm_film_percent": 41, "width_of_hyperbolic_range_eV": 0.68, "absorption_of_a_small_sphere_in_water_um2_per_um3": {"400 to 700 nm": 28, "700 to 1350 nm": 6.4}, "mean_interband_ε2_from_800_to_2500_nm": 9.4}, "ground_state": {"method": "r²SCAN", "program": "dft", "energy_above_hull_meV_per_atom": 1, "magnetic_order": "none"}, "notes_on_the_results": {"notes": ["The free electrons' plasma energy is 5.42 eV (6.4 across c and 2.6 along c). The plasmon is given for light polarised across c, where the crystal conducts best. That polarisation's ε₁ first rises through zero at 2.36 eV, but with an ε₂ of 9.2 that is too damped to count as a plasmon. The lowest zero that is sharp, or has little loss, is the plasmon at 13.22 eV.", "Up to 8 eV, the mean ε₂ of the transitions between bands has local peaks of 15 at 1.5 eV, 5.8 at 4.5 eV and 5.5 at 6.5 eV. For light polarised across c, the ε₂ of the transitions between bands is already over 1 at 0.3 eV, the lowest energy that is looked at, so no onset is given. A clear window, in which it stays under 1 just above the plasmon, is looked for only where the plasmon lies under 5 eV.", "At 633 nm, by axis, ε is −4.4 + 7.9i across c and 1.6 + 14i along c. Depending on the polarisation, it reflects 54% across c and 45% along c, a contrast of 8 points by the unrounded values.", "Between 0.5 and 5 eV, a small sphere of it in water absorbs with its most prominent peak at 3.84 eV, where its cross-section for each volume is 54 μm² per μm³ and ε is −0.99 + 5.1i for the polarisation that absorbs most. The sphere's plasmon needs ε₁ near −3.5 and a small ε₂.", "From 0.72 eV to 1.40 eV the crystal is hyperbolic: ε₁ is negative for one polarisation and positive for another, and in both larger in size than ε₂. The loss matters least at 0.90 eV, where ε is −46 + 13i across c and 11 + 3.2i along c. Its lower end is set by the positive ε₁, and just beyond it ε is 3.4 + 3.7i along c. Its upper end is set by the positive ε₁, and just beyond it ε is 23 + 25i along c."]}, "run_times": {"this_property": ["r²SCAN single point with independent-particle optics (8 atoms, 605 k-points, 134 bands, k·p interpolation between the k-points): 85 s on 4 vCPUs (AMD EPYC)."]}}